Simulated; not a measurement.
{"material": "amorphous Ga₀.₈Nb₀.₂O₁.₇ on monolayer MoS₂", "family": "amorphous insulators on monolayer channels", "design": {"channel": "MoS2", "host": "Ga", "guest": "Nb", "share": 0.2, "nitrogen": 0}, "what": "one cell of amorphous Ga₀.₈Nb₀.₂O₁.₇", "formula": "Ga35Nb9O75", "method": "Quenched from the melt with the learned potential PET-MAD, which also gave the vibrations, and relaxed with its cell in r²SCAN (our DFT code). The gap with vibrations is from one snapshot, so its difference from the gap at rest is noisy. A gap is at Γ. It passes over one filled level for every 20 anions, and up to as many empty ones that are spread over fewer than ten atoms. The optical permittivity is from r²SCAN in VASP.", "check_against_measurements": {"summary": "This method failed its check, against 20 barriers for holes by photoemission on MoS₂ and WS₂ of one or more layers. A change of insulator was 1.31 eV off (root mean square), where 0.5 was allowed and predicting no change gives 1.28. The values were 1.0 eV off, and the worst, one each of TiO₂ and ZnO, 2.5 eV. Three changes of channel on silica were 0.95 eV off, against 0.57. Six conduction edges by internal photoemission were from 0.4 eV too low to 1.4 eV too high. These figures are from before hydrogen was tethered to the anions in the melt. The channel's gap, which the barrier for electrons subtracts, is unchecked, as are the density, the permittivity and the bonds.", "properties": {}}, "caveats": ["By our own rule, a cell is partly crystallised if its cations' strongest Bragg peak is over half a perfect crystal's. Glassy ones have 0.15 to 0.4 of it, and some lie between.", "The hybrid's gaps of these glasses can miss those of real films by about 2 eV either way. Silica's is 9.9 eV against a measured 8.9 (Afanas'ev and Stesmans, 2000)."], "quench_ps": 14.7, "partly_crystallised": false, "density_g_cm3": 4.321, "optical_permittivity_zz": 3.271, "gap_ev": {"r2scan": 3.307, "hse06": 4.436, "dielectric_dependent_pbe0": 5.731, "dielectric_dependent_pbe0_with_vibrations": 5.423}, "cations": {"Ga": {"anions_around": 4.229, "median_bond_angstrom": 1.864}, "Nb": {"anions_around": 5.444, "median_bond_angstrom": 1.978}}, "largest_force_left_ev_angstrom": 0.043, "structure_from_learned_potential": {"lattice_angstrom": [[12.002, 0.0, 0.0], [0.0, 12.002, 0.0], [0.0, 0.0, 12.002]], "sites_fractional": [["Ga", 0.9597, 0.879, 0.9315], ["O", 0.9978, 0.1333, 0.7963], ["Ga", 0.464, 0.5658, 0.1647], ["O", 0.0769, 0.7162, 0.4223], ["O", 0.7393, 0.3879, 0.4917], ["O", 0.3557, 0.0396, 0.3988], ["O", 0.1933, 0.1574, 0.5933], ["Ga", 0.7549, 0.7349, 0.5486], ["O", 0.1905, 0.5706, 0.6016], ["Ga", 0.8129, 0.5187, 0.498], ["O", 0.9236, 0.5729, 0.7989], ["O", 0.782, 0.7802, 0.7037], ["O", 0.0112, 0.9915, 0.0166], ["O", 0.4245, 0.943, 0.5889], ["Nb", 0.2742, 0.0795, 0.2756], ["O", 0.6402, 0.7983, 0.07], ["O", 0.5981, 0.8912, 0.7684], ["O", 0.3248, 0.6227, 0.1557], ["O", 0.94, 0.493, 0.0346], ["O", 0.6378, 0.973, 0.5664], ["O", 0.5209, 0.3809, 0.3866], ["O", 0.4023, 0.5262, 0.7268], ["O", 0.9639, 0.4912, 0.5126], ["O", 0.1349, 0.1056, 0.3381], ["O", 0.8306, 0.1639, 0.95], ["Ga", 0.2841, 0.9509, 0.9984], ["Nb", 0.1155, 0.1596, 0.8924], ["O", 0.5941, 0.5599, 0.0749], ["Ga", 0.4009, 0.7755, 0.8339], ["Ga", 0.8488, 0.1727, 0.7855], ["Nb", 0.239, 0.2867, 0.6631], ["O", 0.8297, 0.6163, 0.181], ["Ga", 0.5227, 0.9981, 0.8495], ["O", 0.8772, 0.297, 0.6697], ["O", 0.4659, 0.669, 0.9233], ["O", 0.9493, 0.356, 0.22], ["Ga", 0.5109, 0.0712, 0.5947], ["Ga", 0.0926, 0.0986, 0.4893], ["O", 0.4313, 0.8141, 0.3843], ["O", 0.8442, 0.8698, 0.1575], ["O", 0.2722, 0.7223, 0.7712], ["Ga", 0.0609, 0.6119, 0.5409], ["Ga", 0.7271, 0.2998, 0.6234], ["O", 0.4688, 0.7284, 0.7004], ["Ga", 0.9845, 0.5943, 0.9314], ["O", 0.5152, 0.1125, 0.7493], ["O", 0.0556, 0.2161, 0.0233], ["O", 0.1142, 0.3693, 0.6389], ["Ga", 0.505, 0.6868, 0.4202], ["O", 0.9311, 0.7316, 0.9882], ["Ga", 0.9416, 0.2338, 0.3137], ["O", 0.4198, 0.5939, 0.5021], ["O", 0.5486, 0.4286, 0.8789], ["O", 0.9909, 0.8825, 0.3368], ["Ga", 0.7954, 0.6367, 0.7626], ["Ga", 0.7083, 0.6092, 0.2788], ["Ga", 0.6855, 0.1555, 0.0001], ["Ga", 0.1558, 0.7532, 0.8588], ["Ga", 0.8881, 0.9687, 0.2661], ["Ga", 0.7051, 0.1232, 0.2682], ["O", 0.7887, 0.2388, 0.3244], ["O", 0.9369, 0.1092, 0.215], ["Ga", 0.1156, 0.7953, 0.2955], ["Ga", 0.4606, 0.3018, 0.2619], ["Ga", 0.919, 0.7347, 0.1383], ["O", 0.7577, 0.5909, 0.6199], ["O", 0.9531, 0.0266, 0.5183], ["O", 0.7787, 0.6426, 0.4121], ["O", 0.7425, 0.1703, 0.5348], ["O", 0.2207, 0.0469, 0.9018], ["O", 0.2315, 0.8069, 0.9927], ["O", 0.5766, 0.3516, 0.6504], ["O", 0.0791, 0.7182, 0.1701], ["O", 0.1357, 0.6213, 0.9478], ["O", 0.7287, 0.0666, 0.1273], ["O", 0.9973, 0.7368, 0.6078], ["O", 0.7367, 0.3625, 0.0669], ["O", 0.6221, 0.0207, 0.959], ["O", 0.7038, 0.2386, 0.7724], ["Ga", 0.6113, 0.6838, 0.9836], ["O", 0.4743, 0.4071, 0.1486], ["Nb", 0.785, 0.0274, 0.5346], ["Nb", 0.537, 0.2823, 0.7976], ["Nb", 0.3195, 0.886, 0.4581], ["O", 0.8087, 0.9097, 0.9166], ["O", 0.3924, 0.2865, 0.7605], ["Nb", 0.3321, 0.626, 0.6278], ["Nb", 0.0053, 0.8538, 0.5066], ["O", 0.5689, 0.2478, 0.9666], ["O", 0.2325, 0.8852, 0.3159], ["O", 0.8382, 0.8584, 0.5065], ["O", 0.007, 0.2416, 0.4527], ["O", 0.6653, 0.6245, 0.848], ["O", 0.7679, 0.0128, 0.3575], ["O", 0.0453, 0.8404, 0.8158], ["O", 0.5937, 0.2254, 0.2557], ["O", 0.6062, 0.7551, 0.5165], ["Ga", 0.7513, 0.9096, 0.7757], ["Ga", 0.7212, 0.9217, 0.0481], ["O", 0.288, 0.7696, 0.5516], ["O", 0.406, 0.9141, 0.9011], ["Nb", 0.8474, 0.4415, 0.1438], ["O", 0.3347, 0.2223, 0.2559], ["Ga", 0.5421, 0.8435, 0.6269], ["O", 0.5084, 0.184, 0.5029], ["Ga", 0.5865, 0.4008, 0.0321], ["Ga", 0.2083, 0.6764, 0.0774], ["Ga", 0.9835, 0.3421, 0.5697], ["Ga", 0.9401, 0.1188, 0.0571], ["O", 0.5555, 0.6288, 0.2859], ["O", 0.8076, 0.0347, 0.7044], ["O", 0.298, 0.014, 0.134], ["O", 0.3336, 0.3561, 0.5601], ["Ga", 0.6734, 0.34, 0.355], ["O", 0.1409, 0.9386, 0.5153], ["O", 0.193, 0.272, 0.8226], ["Ga", 0.5191, 0.5673, 0.8122], ["Ga", 0.4775, 0.3293, 0.527], ["O", 0.7321, 0.4573, 0.2719]]}, "structure_after_r2scan": {"lattice_angstrom": [[11.928, -0.018, -0.219], [-0.018, 12.14, -0.159], [-0.219, -0.159, 11.886]], "sites_fractional": [["Ga", 0.9587, 0.8722, 0.9393], ["O", 0.0029, 0.1368, 0.7992], ["Ga", 0.4634, 0.5629, 0.1618], ["O", 0.0671, 0.7188, 0.418], ["O", 0.7397, 0.3879, 0.495], ["O", 0.3605, 0.0384, 0.3944], ["O", 0.1941, 0.1594, 0.5996], ["Ga", 0.7547, 0.7366, 0.5517], ["O", 0.1929, 0.5694, 0.5819], ["Ga", 0.8096, 0.52, 0.5009], ["O", 0.9187, 0.5678, 0.7971], ["O", 0.7841, 0.7803, 0.7088], ["O", 0.0125, 0.9767, 0.0373], ["O", 0.42, 0.9477, 0.5885], ["Nb", 0.273, 0.0817, 0.2751], ["O", 0.6337, 0.8004, 0.0675], ["O", 0.5989, 0.8939, 0.7642], ["O", 0.3246, 0.6197, 0.1531], ["O", 0.9406, 0.4922, 0.0386], ["O", 0.6342, 0.9768, 0.5615], ["O", 0.5214, 0.3809, 0.387], ["O", 0.4079, 0.5277, 0.7129], ["O", 0.9616, 0.4924, 0.5156], ["O", 0.1363, 0.1067, 0.3426], ["O", 0.8372, 0.1593, 0.955], ["Ga", 0.2849, 0.9465, 0.9971], ["Nb", 0.1283, 0.163, 0.8911], ["O", 0.5934, 0.5586, 0.0749], ["Ga", 0.3976, 0.7706, 0.8293], ["Ga", 0.8532, 0.1723, 0.7894], ["Nb", 0.2442, 0.2911, 0.6636], ["O", 0.8291, 0.616, 0.1839], ["Ga", 0.5185, 0.9957, 0.846], ["O", 0.882, 0.2996, 0.675], ["O", 0.4641, 0.6642, 0.9171], ["O", 0.9536, 0.36, 0.2283], ["Ga", 0.5088, 0.0732, 0.5896], ["Ga", 0.0913, 0.0999, 0.4924], ["O", 0.4265, 0.8163, 0.3813], ["O", 0.8385, 0.8672, 0.1588], ["O", 0.2656, 0.7151, 0.7663], ["Ga", 0.0581, 0.6157, 0.5345], ["Ga", 0.7315, 0.3009, 0.6251], ["O", 0.4597, 0.7373, 0.6911], ["Ga", 0.9796, 0.5901, 0.9336], ["O", 0.5149, 0.1119, 0.7498], ["O", 0.0713, 0.2055, 0.0286], ["O", 0.1186, 0.3758, 0.6488], ["Ga", 0.5018, 0.6916, 0.4147], ["O", 0.9195, 0.7259, 0.9861], ["Ga", 0.9434, 0.237, 0.316], ["O", 0.4178, 0.5966, 0.4898], ["O", 0.5492, 0.4234, 0.882], ["O", 0.9866, 0.8856, 0.338], ["Ga", 0.7915, 0.6379, 0.7649], ["Ga", 0.7085, 0.6095, 0.2798], ["Ga", 0.6912, 0.1514, 0.0022], ["Ga", 0.1523, 0.7465, 0.856], ["Ga", 0.8871, 0.9737, 0.2624], ["Ga", 0.7027, 0.1252, 0.2704], ["O", 0.7897, 0.2415, 0.3239], ["O", 0.9389, 0.1118, 0.217], ["Ga", 0.1085, 0.7974, 0.2953], ["Ga", 0.4581, 0.3021, 0.2594], ["Ga", 0.9127, 0.7339, 0.138], ["O", 0.7504, 0.5934, 0.6196], ["O", 0.9537, 0.0276, 0.5234], ["O", 0.7814, 0.6446, 0.4159], ["O", 0.7443, 0.1708, 0.5365], ["O", 0.2211, 0.042, 0.8994], ["O", 0.2338, 0.8033, 0.9924], ["O", 0.5813, 0.3513, 0.6528], ["O", 0.0754, 0.7187, 0.1664], ["O", 0.1315, 0.6201, 0.9469], ["O", 0.728, 0.0641, 0.1309], ["O", 0.0018, 0.7405, 0.6071], ["O", 0.7399, 0.3632, 0.0701], ["O", 0.6214, 0.0202, 0.9574], ["O", 0.709, 0.2375, 0.774], ["Ga", 0.6094, 0.6808, 0.9848], ["O", 0.4749, 0.4057, 0.147], ["Nb", 0.7837, 0.0286, 0.5345], ["Nb", 0.5441, 0.2772, 0.7968], ["Nb", 0.3148, 0.888, 0.4559], ["O", 0.8088, 0.9117, 0.9209], ["O", 0.3983, 0.2899, 0.7544], ["Nb", 0.3334, 0.628, 0.6161], ["Nb", 0.0033, 0.8572, 0.5076], ["O", 0.575, 0.2449, 0.9665], ["O", 0.227, 0.8869, 0.3115], ["O", 0.836, 0.8611, 0.5117], ["O", 0.0073, 0.2428, 0.4594], ["O", 0.6642, 0.6206, 0.8494], ["O", 0.7696, 0.0164, 0.3576], ["O", 0.0418, 0.8374, 0.8219], ["O", 0.5916, 0.2264, 0.2519], ["O", 0.6052, 0.7586, 0.5151], ["Ga", 0.753, 0.9122, 0.7767], ["Ga", 0.7175, 0.9207, 0.0485], ["O", 0.2844, 0.7697, 0.5421], ["O", 0.4047, 0.91, 0.897], ["Nb", 0.8513, 0.4438, 0.1493], ["O", 0.3313, 0.2236, 0.2567], ["Ga", 0.5385, 0.8476, 0.6223], ["O", 0.5092, 0.1862, 0.5021], ["Ga", 0.5885, 0.3975, 0.0354], ["Ga", 0.2065, 0.6782, 0.078], ["Ga", 0.9857, 0.3472, 0.5761], ["Ga", 0.9533, 0.1124, 0.0585], ["O", 0.5555, 0.6298, 0.2839], ["O", 0.8092, 0.0344, 0.7072], ["O", 0.301, 0.0144, 0.1334], ["O", 0.3317, 0.352, 0.5528], ["Ga", 0.6746, 0.3423, 0.3536], ["O", 0.1415, 0.9409, 0.5157], ["O", 0.2072, 0.2734, 0.828], ["Ga", 0.5192, 0.5563, 0.8138], ["Ga", 0.4781, 0.3306, 0.5264], ["O", 0.7342, 0.4594, 0.2758]]}, "run_times": ["r²SCAN and HSE06 on the channel in our DFT code, 2 runs (3 to 12 atoms): 8 to 30 s each on 16 vCPUs (AMD EPYC, Intel Xeon).", "melt, quench and vibrations of the glass with PET-MAD, 6 runs (119 atoms): 2,538 to 2,994 s each on 4 vCPUs (AMD EPYC).", "r²SCAN relaxation of the glass in our DFT code, 6 runs (119 atoms): 226 to 784 s each on 16 vCPUs (AMD EPYC).", "levels of the glass in our DFT code, once with HSE06 and twice with dielectric-dependent PBE0, 6 runs (119 atoms): 378 to 863 s each on 16 vCPUs (AMD EPYC, Intel Xeon).", "melt and quench of the film with PET-MAD, 16 runs (147 atoms): 2,465 to 3,676 s each on 4 vCPUs (AMD EPYC).", "relaxation of the sheet on the film with PET-MAD and D3, 16 runs (183 atoms): 520 to 2,591 s each on 4 vCPUs (AMD EPYC).", "r²SCAN+rVV10 relaxation of the stack in our DFT code, 16 runs (183 atoms): 68 to 281 s each on 16 vCPUs (AMD EPYC, Intel Xeon)."]}